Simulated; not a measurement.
{"formula": "Ga4Sn", "space_group": "I4/mmm", "property": "Mössbauer parameters", "of": {"nucleus": "119Sn"}, "method": {"name": "r²SCAN", "program": "dft", "known_error": "In our tests its isomer shifts missed 27 measured ones by 0.12 mm/s on average, and its splittings were typically a quarter off, and too large for tin(II)."}, "notes": ["The parameters are for atoms at rest. Velocities are for the γ ray of 23.87 keV. The splitting has the sign of eQVzz, for the excited level's tabulated quadrupole moment Q of −132 mb (Stone, IAEA, INDC(NDS)-0833, 2021).", "The isomer shift is against CaSnO₃ or SnO₂, from the density at the nucleus by a straight line that is fitted to the measured shifts of 27 sites. How well it ranks similar crystals hasn't been tested.", "Spin–orbit coupling is left out, which can move the gradients at and beside Sn. In our tests it moved some heavy elements' by next to nothing, and Bi's in Bi₂Se₃ by over half.", "The remaining notes are on the crystal's structure and ground state.", "r²SCAN puts grey tin, the reference for Sn, about 0.1 eV per atom too far below white tin, the metal (against the real difference in Mehl et al., arXiv:2010.07168). So a metal's formation energy can be about 0.1 eV too high for each Sn atom, as our fit to measured intermetallics also finds, with a wide scatter. That changes its energy above the hull only where elemental Sn is a competing phase."], "values": {"sites": {"Sn": {"isomer_shift_mm_per_s": 3.23, "quadrupole_splitting_mm_per_s": 0.17, "Vzz_1e21_V_per_m2": -2.08, "asymmetry": 0, "Vzz_axis": "along c"}}}, "structure": {"cell": {"a": 4.289, "c": 11.085}, "sites": [["Ga", "4d", 0, 0.5, 0.25], ["Ga", "4e", 0, 0, 0.3893], ["Sn", "2a", 0, 0, 0]], "relaxed_in": "r²SCAN", "starting_structure": "a calculated one from the Alexandria database"}, "ground_state": {"method": "r²SCAN", "program": "dft", "energy_above_hull_meV_per_atom": 133, "magnetic_order": "none"}, "notes_on_the_results": {"notes": ["At Sn, a coarser mesh of k-points changes the quadrupole splitting by 0.03 mm/s.", "By Löwdin's projections, Sn's valence shell holds 1.68 s and 1.80 p electrons, of which the p orbital along the axis of Vzz holds 0.61 electrons, and the two across it 0.60 each on average. These counts move charge from anions to cations, so they compare only between sites with like neighbours, and to about 0.03 electron. In our tests an imbalance of under 0.2 electron followed the gradient poorly. In a few test crystals an s electron was worth about +3.6 mm/s of shift, and a p electron −0.4."]}, "run_times": {"this_property": ["r²SCAN single point with electric field gradients, 2 runs (5 atoms): 19 s (1,944 k-points) and 30 s (4,000 k-points) on 4 vCPUs (Intel Xeon).", "r²SCAN single point (5 atoms, 864 k-points): 12 s on 4 vCPUs (Intel Xeon).", "Together these used 4.1 vCPU-minutes."]}}